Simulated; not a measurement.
{"formula": "Ti4Pd3Pt", "space_group": "Pmmm", "property": "Bader charges", "method": {"name": "r²SCAN, with Bader's analysis of the density", "program": "our DFT code", "known_error": "In our tests on over 100 crystals, our DFT code's and VASP's mean charges of an element differed by 0.01 e in the median, and by about 0.3 e at most, in perchlorates, where our DFT code's match a calculation with all the electrons."}, "notes": ["A Bader charge is not an oxidation state: in a salt it's usually smaller, and in an alloy it also counts how the atoms share the space.", "Our own script averages the atoms' charges, and gives any maximum of the density on a bond between two like atoms of a non-metal or metalloid to those atoms.", "Electrons between the atoms, as in an electride, count as an atom's unless the density has a maximum there.", "The values leave out spin–orbit coupling."], "caution": "The crystal's structure or ground state is in some doubt; see the notes after the results.", "structure": {"cell": {"a": 2.823, "b": 4.712, "c": 9.443}, "sites": [["Ti", "1a", 0, 0, 0], ["Ti", "1c", 0, 0, 0.5], ["Ti", "2r", 0, 0.5, 0.2521], ["Pd", "1f", 0.5, 0.5, 0], ["Pd", "2s", 0.5, 0, 0.2451], ["Pt", "1h", 0.5, 0.5, 0.5]], "relaxed_in": "r²SCAN", "starting_structure": "a calculated one from the Alexandria database"}, "values": {"mean_charges_e": {"Ti": 1.38, "Pd": -1.29, "Pt": -1.66}, "mean_basin_volumes_Å3": {"Ti": 10.4, "Pd": 20.5, "Pt": 22.7}}, "ground_state": {"method": "r²SCAN", "program": "our DFT code", "energy_above_hull_meV_per_atom": 97, "magnetic_order": "ferromagnetic", "kind_of_order_is_decided_in_this_method": false}, "notes_on_the_results": {"notes": ["The remaining notes are on the crystal's structure and ground state.", "The magnetic order is undecided, since the lowest states are too close to rank with confidence. DFT often gives a metal weak moments that the real one lacks, so this one's may not be real."]}, "run_times": {"this_property": ["Our DFT code, r²SCAN single point with Bader charges (8 atoms, 704 k-points, spin-polarised): 41 s on 16 vCPUs (AMD EPYC)."]}}